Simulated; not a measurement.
{"formula": "Sr2LaF8", "space_group": "Immm", "property": "magnetocrystalline anisotropy and orbital moments", "method": {"name": "r²SCAN with spin–orbit coupling, by second variation with a local stand-in for r²SCAN's exchange–correlation kernel in the spins' response", "program": "dft", "known_error": "Our tests hardly cover such a crystal, and so don't give its error."}, "notes": ["These values belong to the calculated collinear order, which may well not be the real one, and another order would have others.", "Orbital moments are means over a site's atoms, within atomic spheres, in second variation, and positive where parallel to the atom's spin.", "The finest k-mesh has 576 points, with 92 empty bands and a smearing of 0.05 eV.", "The anisotropy is for 0 K, and includes the dipolar energy. We haven't tested the orbital moments against measurements.", "An element's sites are numbered as they come in the structure.", "The remaining notes are on the crystal's structure and ground state.", "Where the moments lie on non-metals, the gap in r²SCAN can be far narrower than a hybrid functional's.", "r²SCAN can choose the wrong magnetic order, or give one to a crystal that really has none."], "caution": "Some of these results are doubtful; see the notes after them.", "structure": {"cell": {"a": 4.076, "b": 6.133, "c": 12.227}, "sites": [["Sr", "4i", 0, 0, 0.3119], ["La", "2a", 0, 0, 0], ["F", "4h", 0, 0.164, 0.5], ["F", "4j", 0.5, 0, 0.1148], ["F", "8l", 0, 0.2655, 0.1575]], "relaxed_in": "r²SCAN", "starting_structure": "a calculated one from the Alexandria database"}, "values": {"anisotropy_constant_MJ_per_m3": 0.016, "anisotropy_energy_meV_per_magnetic_atom": 0.0076, "easy_axis": "b", "hard_axis": "a", "direction_is_clear_of_the_known_error": false, "spin_magnetisation_T": 0.08, "orbital_moments_μB": {"spins along b": {"F1": 0.0}, "spins along c": {"F1": 0.004}}}, "ground_state": {"method": "r²SCAN", "program": "dft", "energy_above_hull_meV_per_atom": 57, "magnetic_order": "ferromagnetic", "kind_of_order_is_decided_in_this_method": false}, "notes_on_the_results": {"notes": ["These values may be far off, even in sign, since it is an insulator in which F's moment isn't that of a d shell.", "Spin–orbit coupling is added to the collinear state by second variation. In r²SCAN the spin moments within atomic spheres are F1 0.42, F2 0.08 μB. Without spin–orbit coupling, and on a rough k-mesh, the gap is about 1.1 eV.", "The easiest direction comes out as b. Spins along c cost 0.0076 meV per magnetic atom more, and along a, the hardest, 0.0082. The barrier between the first two is K = 0.0159 MJ/m³. K is less than semilocal functionals usually miss by in an insulator, so which direction is easier isn't settled.", "In meV per magnetic atom, the energy along c less that along b is made of +0.0049 from spin–orbit coupling in second variation and +0.0027 from the dipolar fields of every atom's moment, an anion's too (without a sample's shape). Half the change in each element's spin–orbit energy is Sr −0.0001, La +0.0001, F +0.0049. That splits what two elements cause together equally between them, and would add up to the first part if second order were exact.", "The anisotropy field 2|K|/M would be 0.53 T and the hardness 1.86, but no field, magnetic hardness or energy product is given as a value, since K's sign isn't settled.", "The remaining notes are on the crystal's structure and ground state.", "The magnetic order is undecided, since the lowest states are too close to rank with confidence."]}, "run_times": {"this_property": ["r²SCAN single point with force-theorem magnetic anisotropy (11 atoms, 72 k-points, spin-polarised): 35 s on 4 vCPUs (AMD EPYC).", "r²SCAN single point with force-theorem magnetic anisotropy (11 atoms, 72 k-points, 576-point k-mesh for the non-self-consistent bands, spin-polarised): 27 s on 16 vCPUs (AMD EPYC).", "pymatgen, Ewald sums of magnetic dipoles: 1 s on 4 vCPUs (AMD EPYC).", "Together these used 9.6 vCPU-minutes."]}}